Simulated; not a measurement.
{"formula": "SrCoRhP2", "space_group": "I-4m2", "property": "magnetic moments under pressure", "method": {"name": "r²SCAN, from cells of slightly less and more volume with the shape and atoms relaxed, at 0 K", "program": "dft", "known_error": "In our tests of r²SCAN on three strongly magnetic metals, the net moment's fall with pressure was within 12% of the measured one in two of them, but three times too small in YFe₂, and in 29 crystals whose d ln m/d ln V was 1 or more, another meta-GGA found no magnetic order in half, and typically differed by a factor of two in the rest."}, "notes": ["The remaining notes are on the crystal's structure and ground state.", "r²SCAN puts the magnetic metals Cr, Fe and Co too low in energy beside many of their compounds, so one that has been made can seem unstable, most of all where that element is among its competing phases.", "r²SCAN can give a metal moments that are too large, or that the real one lacks, and can choose the wrong order."], "structure": {"cell": {"a": 3.913, "c": 11.583}, "sites": [["Sr", "2a", 0, 0, 0], ["Co", "2c", 0, 0.5, 0.25], ["Rh", "2d", 0, 0.5, 0.75], ["P", "4e", 0, 0, 0.3519]], "relaxed_in": "r²SCAN", "starting_structure": "a calculated one from the Alexandria database"}, "values": {"log_moment_slope_with_log_volume": 1.51, "hydrostatic_bulk_modulus_GPa": 83.0}, "ground_state": {"method": "r²SCAN", "program": "dft", "energy_above_hull_meV_per_atom": 42, "magnetic_order": "antiferromagnetic"}, "notes_on_the_results": {"notes": ["With 2% less and more volume (steps of 0.02 in ln V), and the shape and atoms relaxed, in the same magnetic order, the pressure changes by +1.73 and −1.59 GPa, which is a bulk modulus of 83.0 GPa. Each 1% of volume changes a by 0.23% and c by 0.54%.", "The integral of the spin density's size, which is 0.31 μB per atom, changes by −3.03% when squeezed and by +2.99% when stretched, so d ln m/d ln V is 1.51."]}, "run_times": {"this_property": ["r²SCAN relaxation in a fixed cell, 6 runs (10 atoms, 504 k-points, spin-polarised): from 16 s (1 step) to 2.9 min (3 steps) on 16 vCPUs, summing to 6.0 min."]}}